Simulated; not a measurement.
{"formula": "Hf2MoIr", "space_group": "P4/mmm", "property": "Bader charges", "method": {"name": "r²SCAN, with Bader's analysis of the density", "program": "our DFT code", "known_error": "In our tests on over 100 crystals, our DFT code's and VASP's mean charges of an element differed by 0.01 e in the median, and by about 0.3 e at most, in perchlorates, where our DFT code's match a calculation with all the electrons."}, "notes": ["A Bader charge is not an oxidation state: in a salt it's usually smaller, and in an alloy it also counts how the atoms share the space.", "Our own script averages the atoms' charges, and gives any maximum of the density on a bond between two like atoms of a non-metal or metalloid to those atoms.", "Electrons between the atoms, as in an electride, count as an atom's unless the density has a maximum there.", "The values leave out spin–orbit coupling."], "caution": "The crystal's structure or ground state is in some doubt; see the notes after the results.", "structure": {"cell": {"a": 3.281, "c": 6.569}, "sites": [["Hf", "2g", 0, 0, 0.2496], ["Mo", "1c", 0.5, 0.5, 0], ["Ir", "1d", 0.5, 0.5, 0.5]], "relaxed_in": "r²SCAN", "starting_structure": "a calculated one from the Alexandria database"}, "values": {"mean_charges_e": {"Hf": 1.42, "Mo": -1.03, "Ir": -1.81}, "mean_basin_volumes_Å3": {"Hf": 13.4, "Mo": 20.6, "Ir": 23.2}}, "ground_state": {"method": "r²SCAN", "program": "our DFT code", "energy_above_hull_meV_per_atom": 65, "magnetic_order": "none"}, "notes_on_the_results": {"notes": ["The remaining notes are on the crystal's structure and ground state.", "Another structure of this formula, one from the Materials Project in space group Fm-3m, lies 53 meV per atom below the crystal."]}, "run_times": {"this_property": ["Our DFT code, r²SCAN single point with Bader charges (4 atoms, 2,744 k-points): 21 s on 4 vCPUs (AMD EPYC)."]}}